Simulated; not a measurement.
{"formula": "PbO", "space_group": "Pnma", "property": "lattice thermal conductivity", "of": {"temperature_K": 300}, "method": {"name": "the phonons' Boltzmann equation with three-phonon, four-phonon and isotope scattering, and wave-like tunnelling between branches, on forces from r²SCAN+rVV10", "program": "The DFT code, phono3py 4.13 and FourPhonon 1.3, with our own scripts for the force constants", "known_error": "In our test of r²SCAN+rVV10 near 300 K on 14 crystals of layers or chains, and none of molecules, it was typically a factor of 1.4 from the measured value, and mostly too high."}, "notes": ["The conductivity is a mean over directions, for the perfect lattice as it is at 0 K, whether or not that survives to this temperature.", "The force constants were fitted to the forces in 140 randomly displaced supercells, with Born charges found by perturbation theory with r²SCAN.", "Across weak bonds the value is the least sure: in three layered crystals, other random supercells moved it by 11 to 24%, and the ratio of the best direction to the worst by up to 37%.", "The strongest bonds set the cubic forces' share, which says little of a loosely held atom.", "The carriers' medians are weighted by the heat that each mode carries, and that of the free path needn't be the product of the other two. These medians follow whichever modes still carry the heat, so more scattering can raise them.", "The carriers' speed along a direction is only its part that way, and the figures that name no direction are of the mean.", "Branches are counted from the lowest at each wavevector.", "The phonons' mesh has 1,275 wavevectors, and a listed mode's share of the heat is that of all its equivalent wavevectors together. The modes nearest Γ also stand for the longer waves that the mesh misses, so their shares, and those of the lowest frequencies, depend on the mesh.", "Tunnelling between branches is in the conductivity, and is left out of the shares of the heat and of the medians.", "Wavevectors q are in the reciprocal axes of the conventional cell.", "The vibrations are calculated without spin–orbit coupling, which can shift them with such heavy atoms.", "The remaining notes are on the crystal's structure and ground state.", "The gap in r²SCAN+rVV10 is typically 20 to 30% too narrow, by our tests.", "With spin–orbit coupling a gap in r²SCAN+rVV10 is usually too narrow, so it needn't be nearer the real one than the gap without."], "caution": "Some of these results are doubtful; see the notes after them.", "values": {"conductivity_W_per_m_K": 3.7, "conductivity_by_axis_W_per_m_K": {"a": 0.91, "b": 6.0, "c": 4.2}, "isotopically_pure_conductivity_W_per_m_K": 3.7, "conductivity_in_100_nm_grains_W_per_m_K": 3.1, "conductivity_by_axis_within_one_100_nm_grain_W_per_m_K": {"a": 0.64, "b": 5.0, "c": 3.6}, "frequency_below_which_heat_is_carried_in_100_nm_grains_cm-1": {"50%": 53, "90%": 232}, "percent_of_heat_by_the_lowest_three_branches_in_100_nm_grains": 35, "lattice_thermal_diffusivity_mm2_per_s": 1.9, "isochoric_heat_capacity_MJ_per_m3_K": 1.98, "heat_carriers": {"median_free_path_nm": 9.6, "median_speed_km_per_s": 1.8, "median_lifetime_ps": 6.0, "percent_of_heat_capacity_that_carries_half_the_heat": 5.8}, "heat_carriers_along_the_best_direction": {"median_speed_km_per_s": 1.9, "median_lifetime_ps": 5.8, "percent_of_heat_capacity_that_carries_half_the_heat": 3.6}, "heat_carriers_along_the_worst_direction": {"median_speed_km_per_s": 0.9, "median_lifetime_ps": 31, "percent_of_heat_capacity_that_carries_half_the_heat": 0.2}, "frequency_below_which_heat_is_carried_cm-1": {"50%": 44, "90%": 210}, "percent_of_heat_by_frequency_cm-1": {"0 to 50": 54, "50 to 100": 27, "100 to 150": 5, "150 to 200": 3, "200 to 250": 5, "250 to 300": 3, "over 300": 4}, "percent_of_heat_by_branch": {"1": 12, "2": 14, "3": 11, "4": 13, "5": 13, "6": 8, "7 to 24": 29}, "modes_that_carry_the_most_heat": [{"branch": 4, "at": "q = (1/5, 1/17, 0)", "equivalent_wavevectors": 4, "frequency_cm-1": 20, "speed_km_per_s": 3.0, "lifetime_ps": 44, "percent_of_heat": 1.6}, {"branch": 4, "at": "q = (1/5, 1/17, 1/15)", "equivalent_wavevectors": 8, "frequency_cm-1": 24, "speed_km_per_s": 2.5, "lifetime_ps": 27, "percent_of_heat": 1.4}, {"branch": 3, "at": "q = (1/5, 0, 0)", "equivalent_wavevectors": 2, "frequency_cm-1": 10, "speed_km_per_s": 1.8, "lifetime_ps": 170, "percent_of_heat": 1.2}, {"branch": 5, "at": "q = (2/5, 1/17, 1/15)", "equivalent_wavevectors": 8, "frequency_cm-1": 27, "speed_km_per_s": 2.3, "lifetime_ps": 28, "percent_of_heat": 1.0}, {"branch": 2, "at": "q = (1/5, 1/17, 1/15)", "equivalent_wavevectors": 8, "frequency_cm-1": 16, "speed_km_per_s": 1.7, "lifetime_ps": 41, "percent_of_heat": 0.9}, {"branch": 4, "at": "q = (1/5, 0, 1/15)", "equivalent_wavevectors": 4, "frequency_cm-1": 18, "speed_km_per_s": 2.6, "lifetime_ps": 28, "percent_of_heat": 0.8}, {"branch": 4, "at": "q = (0, 1/17, 1/15)", "equivalent_wavevectors": 4, "frequency_cm-1": 24, "speed_km_per_s": 2.4, "lifetime_ps": 28, "percent_of_heat": 0.7}, {"branch": 4, "at": "q = (0, 0, 1/15)", "equivalent_wavevectors": 2, "frequency_cm-1": 17, "speed_km_per_s": 3.0, "lifetime_ps": 27, "percent_of_heat": 0.7}], "heat_capacity_weighted_anharmonic_linewidth_percent_of_frequency": 6.5, "cubic_forces_at_classical_thermal_displacements_percent_of_harmonic": 18, "four_phonon_percent_of_heat_carrying_phonons_scattering": 14, "tunnelling_percent_of_conductivity": 6}, "measured": ["Measured on PbO (phase not stated): thermal conductivity 2.77 W/(m K) (ceramic, 310.9 K, bulk density 7.98 g/cm3).", "Measured on PbO (phase not stated): thermal conductivity 2.8 W/(m K) (298 K).", "Measured on PbO (phase not stated): thermal conductivity 2.9 W/(m K) (polycrystal, 311 K).", "Measured on PbO (phase not stated): thermal conductivity 2.77 W/(m K) (ceramic, 311 K, not fully dense, bulk density 7.98 g/cm3, high vacuum apparatus)."], "structure": {"cell": {"a": 12.053, "b": 3.495, "c": 3.567}, "sites": [["Pb", "4c", 0.1353, 0.25, 0.2416], ["O", "4c", 0.3175, 0.25, 0.1539]], "relaxed_in": "r²SCAN+rVV10", "starting_structure": "a calculated one from the Open Quantum Materials Database"}, "ground_state": {"method": "r²SCAN+rVV10", "program": "dft", "energy_above_hull_meV_per_atom": 35, "magnetic_order": "none"}, "notes_on_the_results": {"notes": ["The conductivity would be 18% higher without four-phonon scattering, and 7% lower in the relaxation-time approximation.", "Our own correction for the longest sound waves, which phono3py's mesh samples poorly, gives 4% of the conductivity.", "The grains' walls are taken to scatter every phonon. The conductivity in grains includes 0.23 W/(m K) of tunnelling, which was calculated again with the walls' scattering added to the modes' widths. The values by axis within one grain include tunnelling.", "Tunnelling isn't calculated again for the mean values without four-phonon scattering and with one isotope of each element, but is held at 0.23 W/(m K).", "By the fitted force constants, the lowest optical mode at Γ is 16 cm⁻¹, moving the atoms mostly along c, with 93% of its kinetic energy on Pb; and the lowest mode of the waves that double the cell, at q = (1/2, 0, 0), is 11 cm⁻¹, moving the atoms mostly along c, with 93% of its kinetic energy on Pb. Under 40 cm⁻¹ the fit can be off by tens of cm⁻¹, and can hide a weak instability. A mode can be low because its atoms are heavy, so these shares needn't show which atom is held most loosely.", "At 300 K its phonons are strongly damped. Heat then also shifts their frequencies, which is left out, and can change the value by a third or more.", "A separate calculation of its harmonic spectrum, by frozen waves, found no imaginary mode at its own wavevectors.", "The remaining notes are on the crystal's structure and ground state.", "The crystal lies 35 meV per atom above another structure of this formula, a measured one (COD 9012701) in space group P4/nmm."]}, "run_times": {"this_property": ["Drawing of randomly displaced supercells: 1 s on 4 vCPUs (AMD EPYC).", "r²SCAN+rVV10 single point, 140 runs: from 10 s (24 atoms, 6 k-points) to 20 s (40 atoms, 4 k-points) on 4 vCPUs (AMD EPYC), summing to 34 min.", "r²SCAN+rVV10 single point, 4 runs: from 9 s (24 atoms, 24 k-points) to 12 s (40 atoms, 10 k-points) on 16 vCPUs (AMD EPYC), summing to 41 s.", "r²SCAN DFPT permittivity and Born charges with their ground state (8 atoms, 112 k-points, further k-points of its own for the field's response): 29 s on 16 vCPUs (AMD EPYC).", "phono3py and FourPhonon, phonon Boltzmann transport with three-phonon scattering and randomly sampled four-phonon processes, after a fit of force constants to given forces (8 atoms, 1,275 three-phonon q-points): 3.4 min on 16 vCPUs (AMD EPYC).", "Together these used 3.5 vCPU-hours."]}}